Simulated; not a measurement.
{"series": "W((CH3)3CN)* → W* + (CH3)3CN*, on the clean faces of conductors", "what_changes": "the face", "about": "These values are gathered from the members' own records, and the series may have further members that aren't given here. A pair of members is compared in the methods that have both. The methods disagree on it if two put it in opposite orders, each by more than any stated margin, and it's otherwise too close to tell if one is within that margin. Signs are counted likewise. A percentage is null where the mean size is within the margin. Agreement between methods doesn't show that they're right.", "quantities": [{"quantity": "the reaction's energy, in eV", "methods_and_checks": ["Plane-wave PAW DFT. rev-vdW-DF2 made the structures and vibrations, from starts that learned potentials proposed, and r²SCAN+rVV10, optB88-vdW and RPBE are single points on those structures. optB88-vdW is close kin to rev-vdW-DF2, so their agreement shows little, and RPBE has no dispersion, so it binds large fragments too weakly. A star marks what is adsorbed. Each fragment is alone in its cell on a clean face, where a film that grows is crowded and rough. Energies are electronic, with no zero-point energy unless they say so. Against 9 binding energies of H, O and small molecules on Ru, Rh and Ir, derived from measurements, the mean absolute error was 0.33 eV (29% of the mean size) in rev-vdW-DF2, 0.49 (43%) in r²SCAN+rVV10, 0.33 (29%) in optB88-vdW and 0.29 (25%) in RPBE. In rev-vdW-DF2, all of them were too strong. RPBE's error is mostly that of NH₃ and two alkanes, which it binds too weakly or not at all. In rev-vdW-DF2, 7 differences between them of over 0.2 eV (0.61 on average) were 25% off, and 100% had the right sign. So rev-vdW-DF2 missed our pass mark (0.2 eV and 25%, with differences under 50% off and 85% right in sign). Trends between faces are barely tested. No measured case had a halogen, a precursor or a large ligand, or was on Mo or a compound. In all 26 whole reactions that were checked against tabulated enthalpies (of metal halides, carbonyls and RuO₄), all four methods put the way from the gaseous precursor to the film too far uphill, by a mean 1.6 to 1.9 eV a molecule (47% to 57% of the mean size). Their spread doesn't show this error, and how it's shared among the steps is unknown."], "members": [{"member": "W(110)", "note": "W((CH3)3CN)* has a ligand that touches its W only by another atom than the usual N, which is 3.53 Å away. W((CH3)3CN)* is 0.68 eV higher in rev-vdW-DF2 in the lowest pose found with no bond past the usual limit.", "rev-vdW-DF2": -0.18, "r²SCAN+rVV10": -0.18, "optB88-vdW": -0.19, "RPBE": -0.3}, {"member": "tetragonal WSi₂(112)", "rev-vdW-DF2": 0.88, "r²SCAN+rVV10": 0.94, "optB88-vdW": 0.88, "RPBE": 1.71}], "agreement": {"margin": 0.05, "all methods but RPBE": {"on_each_member's_sign": {"agree": 2, "disagree": 0}, "on_each_pair's_order": {"agree": 1, "disagree": 0}}, "all methods": {"on_each_member's_sign": {"agree": 2, "disagree": 0}, "on_each_pair's_order": {"agree": 1, "disagree": 0}}, "r²SCAN+rVV10 against rev-vdW-DF2": {"on_each_member's_sign": {"agree": 2, "disagree": 0}, "on_each_pair's_order": {"agree": 1, "disagree": 0}, "mean_difference": 0.03, "mean_absolute_difference_as_percent_of_the_mean_size": 5.7, "mean_absolute_difference_in_changes_between_members_as_percent_of_their_mean_size": 5.7}, "optB88-vdW against rev-vdW-DF2": {"on_each_member's_sign": {"agree": 2, "disagree": 0}, "on_each_pair's_order": {"agree": 1, "disagree": 0}, "mean_difference": -0.005, "mean_absolute_difference_as_percent_of_the_mean_size": 0.9, "mean_absolute_difference_in_changes_between_members_as_percent_of_their_mean_size": 0.9}, "RPBE against rev-vdW-DF2": {"on_each_member's_sign": {"agree": 2, "disagree": 0}, "on_each_pair's_order": {"agree": 1, "disagree": 0}, "mean_difference": 0.355, "mean_absolute_difference_as_percent_of_the_mean_size": 89.6, "mean_absolute_difference_in_changes_between_members_as_percent_of_their_mean_size": 89.6}}}, {"quantity": "the barrier, as the rise from the reactants to the highest of them, the top and the products, in eV", "methods_and_checks": ["Plane-wave PAW DFT. rev-vdW-DF2 made the structures and vibrations, from starts that learned potentials proposed, and r²SCAN+rVV10, optB88-vdW and RPBE are single points on those structures. optB88-vdW is close kin to rev-vdW-DF2, so their agreement shows little, and RPBE has no dispersion, so it binds large fragments too weakly. A star marks what is adsorbed. Each fragment is alone in its cell on a clean face, where a film that grows is crowded and rough. Energies are electronic, with no zero-point energy unless they say so. Against 15 barriers of small molecules on Ru, Rh, Ir and NiAl, derived from measurements (three are those of functionals that match molecular beams, one of them RPBE), the mean absolute error was 0.41 eV (46% of the mean size) in rev-vdW-DF2, 0.50 (55%) in r²SCAN+rVV10, 0.35 (39%) in optB88-vdW and 0.16 (18%) in RPBE. On average rev-vdW-DF2 put the 7 from the gas 0.56 eV (77%) too low, the 5 splittings on the surface 0.29 eV (31%) too low and the 3 recombinations 0.28 eV (22%) too high. In rev-vdW-DF2, 29 differences between them of over 0.2 eV (0.87 on average) were 58% off, and 86% had the right sign. So rev-vdW-DF2 missed our pass mark (0.2 eV and 25%, with differences under 50% off and 85% right in sign). RPBE met it. Trends between faces are barely tested. No measured case had a halogen, a precursor or a large ligand, or was on Mo or a silicide. In all 26 whole reactions that were checked against tabulated enthalpies (of metal halides, carbonyls and RuO₄), all four methods put the way from the gaseous precursor to the film too far uphill, by a mean 1.6 to 1.9 eV a molecule (47% to 57% of the mean size). Their spread doesn't show this error, and how it's shared among the steps is unknown."], "members": [{"member": "W(110)", "note": "The W–C distance is already 2.83 Å in the minimum before this saddle, as such a bond is stretched in the reactant too. W((CH3)3CN)* has a ligand that touches its W only by another atom than the usual N, which is 3.53 Å away. W((CH3)3CN)* is 0.68 eV higher in rev-vdW-DF2 in the lowest pose found with no bond past the usual limit.", "rev-vdW-DF2": 0.78, "r²SCAN+rVV10": 0.87, "optB88-vdW": 0.73, "RPBE": 0.71}, {"member": "tetragonal WSi₂(112)", "note": "In DFT a rough band between a minimum of the reactants and one of the products showed no saddle above both, so the top is the highest minimum on it.", "r²SCAN+rVV10": 1.33, "optB88-vdW": 1.33, "RPBE": 2.06}]}]}